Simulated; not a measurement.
{"formula": "KMo2SbO8", "space_group": "P-1", "property": "elastic stiffness", "method": {"name": "r²SCAN, from the stresses under strains of about 1% with the atoms relaxed, at 0 K", "program": "dft", "known_error": "In our tests of r²SCAN on semiconductors and insulators without moments, the bulk modulus was typically 6% from the measured one (167 crystals), and the shear modulus 4%, mostly too high (57)."}, "notes": ["The constants are the independent ones, in Voigt's notation, with x along a and y in the plane of a and b.", "The first three moduli are a polycrystal's, as Hill's means of Reuss's and Voigt's bounds, and they give the sound speeds and the Debye temperature. The hydrostatic bulk modulus is a single crystal's, in the limit of zero pressure. The minimum conductivity is Cahill's estimate of what vibrations alone would carry in the same solid fully disordered, at high temperature, and isn't the crystal's.", "An elastically stable crystal can still have unstable vibrations.", "The values leave out spin–orbit coupling.", "The remaining notes are on the crystal's structure and ground state.", "The gap in r²SCAN is typically 20 to 30% too narrow, by our tests."], "caution": "Some of these results are doubtful; see the notes after them.", "structure": {"cell": {"a": 4.989, "b": 7.675, "c": 10.357, "alpha": 91.66, "beta": 100.3, "gamma": 106.81}, "sites": [["K", "2i", 0.0694, 0.4634, 0.1927], ["Mo", "2i", 0.1467, 0.2558, 0.5729], ["Mo", "2i", 0.2894, 0.1366, 0.9642], ["Sb", "2i", 0.4372, 0.0218, 0.3015], ["O", "2i", 0.0066, 0.3043, 0.4187], ["O", "2i", 0.1223, 0.0197, 0.1135], ["O", "2i", 0.1335, 0.7957, 0.3255], ["O", "2i", 0.2316, 0.3447, 0.9754], ["O", "2i", 0.3055, 0.0748, 0.5411], ["O", "2i", 0.3703, 0.8348, 0.9368], ["O", "2i", 0.3864, 0.1313, 0.7971], ["O", "2i", 0.3985, 0.4517, 0.6475]], "relaxed_in": "r²SCAN", "starting_structure": "a calculated one from the Materials Project"}, "values": {"bulk_modulus_GPa": 28.6, "shear_modulus_GPa": 19.0, "young_modulus_GPa": 46.7, "poisson_ratio": 0.23, "elastically_stable": true, "elastic_constants_GPa": {"C11": 97.8, "C12": 19.0, "C13": 31.1, "C22": 22.2, "C23": 16.8, "C33": 72.1, "C44": 16.3, "C55": 34.4, "C66": 18.8, "C14": -0.4, "C15": -1.6, "C16": 0.7, "C24": 3.8, "C25": -2.0, "C26": 0.9, "C34": -3.0, "C35": -4.2, "C36": -3.6, "C45": -3.9, "C46": 2.8, "C56": -0.1}, "density_g_per_cm3": 4.29, "hydrostatic_bulk_modulus_GPa": 21.0, "bulk_modulus_bounds_GPa": [21.0, 36.2], "shear_modulus_bounds_GPa": [15.8, 22.2], "universal_anisotropy_index": 2.8, "bulk_over_shear_modulus": 1.5, "young_moduli_along_x_y_z_GPa": [76.4, 15.4, 53.2], "linear_compressibilities_along_x_y_z_per_TPa": [0.73, 43.9, 3.06], "longitudinal_sound_speed_km_per_s": 3.55, "transverse_sound_speed_km_per_s": 2.11, "mean_sound_speed_km_per_s": 2.33, "debye_temperature_K": 278, "minimum_lattice_thermal_conductivity_W_per_m_K": 0.69}, "ground_state": {"method": "r²SCAN", "program": "dft", "energy_above_hull_meV_per_atom": 0, "magnetic_order": "none"}, "notes_on_the_results": {"notes": ["The crystal is so anisotropic that its polycrystal's moduli are only a rough guide."]}, "run_times": {"this_property": ["r²SCAN relaxation in a fixed cell for the elastic constants, 13 runs (24 atoms, 60 k-points): from 22 s (5 steps) to 59 s (8 steps) on 16 vCPUs (AMD EPYC), summing to 8.6 min."]}}